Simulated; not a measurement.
{"material": "amorphous Nb₀.₉Hf₀.₁O₂.₄₅ on Ge", "family": "amorphous insulators on silicon, germanium and other cubic channels", "design": {"channel": "Ge", "host": "Nb", "guest": "Hf", "share": 0.1, "nitrogen": 0}, "what": "one periodic stack of amorphous Nb₀.₉Hf₀.₁O₂.₄₅ and Ge(001), with two interfaces", "formula": "Hf4Nb32Ge88O104", "method": "A stack is periodic, with two abrupt interfaces on Ge(001), and has no native oxide, interlayer, hydrogen or fixed charge. The insulator has just enough extra anions to take the electrons of the faces' cut bonds. The insulator was melted and quenched between the faces by the learned potential PET-MAD, with every mass set to 25 u, under restraints that keep the channel whole, its back bonds free of anions, the anions apart and the film unpolarised. Then r²SCAN relaxed it for up to about eight steps at one k-point, with the channel's inner planes held, and lined up the two sides by the potentials at their atoms. The insulator's edges are medians over 6 cells of the glass alone, which PET-MAD quenched and r²SCAN relaxed. They are from PBE0 with 1/ε∞ of exact exchange, in one snapshot of PET-MAD's zero-point and 300 K vibrations. The channel's edges are HSE06's at r²SCAN's lattice, with the valence edge raised as spin–orbit coupling raises r²SCAN's. The code is our DFT code, but for the channel's lattice and spin–orbit shift and the glass's ε∞, which are VASP's.", "check_against_measurements": {"summary": "This method failed its check, against internal photoemission from one group on 12 channels and photoemission from seven groups on silicon. Between channels, a change in the insulator's conduction edge over the channel's valence edge was 0.68 eV off (root mean square), where 0.5 was allowed and predicting no change gives 0.70. A change of insulator was 0.69 eV off for electrons, against 0.64, and 0.87 for holes, against 0.92. Without silica, both were about twice as far off as predicting no change. Against internal photoemission, the conduction edges of insulators other than silica lay 0.5 eV too low on silicon, on average, and 0.5 eV too high on germanium. Barriers for holes were 0.7 eV too high on average, and Al₂O₃'s and HfO₂'s on silicon 0.9 to 2.3 eV too high. Nine of the alloy channels weren't compared, SiGe among them. The channel's gap, which the barrier for electrons subtracts, is unchecked, as are the density, the permittivity and the bonds.", "properties": {}}, "caveats": ["The potential feels no long-range field, and it sets where the ions near the interface end up, and so the interface's dipole. Melting eight pairs again in r²SCAN moved their mean barriers by up to 0.7 eV, and the standard errors leave that out.", "A stack has a gap if r²SCAN gives it over 0.3 eV at its one k-point. The others are averaged in, and the mean is unsound if they are the majority.", "By our own rule, a cell is partly crystallised if its cations' strongest Bragg peak is over half a perfect crystal's. Glassy ones have 0.15 to 0.4 of it, and some lie between.", "The hybrid's gaps of these glasses can miss those of real films by about 2 eV either way. Silica's is 9.9 eV against a measured 8.9 (Afanas'ev and Stesmans, 2000)."], "this_stack": {"electron_barrier_ev": 1.189, "hole_barrier_ev": 3.547, "r2scan_gap_at_one_k_point_ev": 0.697}, "mean_of_all_stacks": {"electron_barrier_ev": 1.353, "hole_barrier_ev": 3.382, "percent_with_a_gap": 100.0}, "partly_crystallised": false, "strongest_bragg_peak_of_the_cations": 0.277, "mean_atom_of_the_channel_faces": {"bonds_to_insulator_anions": 2.062, "bonds_to_insulator_cations": 0.0, "bonds_along_the_face": 0.0, "share_with_under_four_bonds": 0.0}, "largest_force_left_ev_angstrom": 0.066, "quench_ps": 14.1, "structure_from_learned_potential": {"lattice_angstrom": [[11.361, 0.0, 0.0], [0.0, 11.361, 0.0], [0.0, 0.0, 35.045]], "sites_fractional": [["Ge", 0.0248, 0.0209, 0.4089], ["Ge", 0.2324, 0.2295, 0.402], ["Ge", 0.0461, 0.519, 0.4115], ["Ge", 0.2264, 0.7609, 0.4032], ["Ge", 0.5281, 0.0167, 0.4026], ["Ge", 0.7211, 0.2396, 0.4059], ["Ge", 0.5022, 0.5264, 0.4055], ["Ge", 0.7097, 0.7373, 0.4074], ["Ge", 0.1262, 0.3745, 0.3638], ["Ge", 0.3779, 0.122, 0.3649], ["Ge", 0.1193, 0.8922, 0.3614], ["Ge", 0.3705, 0.6405, 0.3652], ["Ge", 0.6138, 0.3797, 0.366], ["Ge", 0.8739, 0.1285, 0.3698], ["Ge", 0.6276, 0.8762, 0.3609], ["Ge", 0.8734, 0.6257, 0.3738], ["Ge", 0.9959, 0.2494, 0.3257], ["Ge", 0.2543, 0.0031, 0.3231], ["Ge", 0.995, 0.7495, 0.3269], ["Ge", 0.2533, 0.5042, 0.325], ["Ge", 0.4978, 0.2512, 0.3247], ["Ge", 0.7578, 0.0041, 0.3249], ["Ge", 0.4988, 0.7525, 0.3231], ["Ge", 0.7516, 0.5022, 0.328], ["Ge", 0.125, 0.125, 0.2837], ["Ge", 0.375, 0.375, 0.2837], ["Ge", 0.125, 0.625, 0.2837], ["Ge", 0.375, 0.875, 0.2837], ["Ge", 0.625, 0.125, 0.2837], ["Ge", 0.875, 0.375, 0.2837], ["Ge", 0.625, 0.625, 0.2837], ["Ge", 0.875, 0.875, 0.2837], ["Ge", 0.0, 0.0, 0.2431], ["Ge", 0.25, 0.25, 0.2431], ["Ge", 0.0, 0.5, 0.2431], ["Ge", 0.25, 0.75, 0.2431], ["Ge", 0.5, 0.0, 0.2431], ["Ge", 0.75, 0.25, 0.2431], ["Ge", 0.5, 0.5, 0.2431], ["Ge", 0.75, 0.75, 0.2431], ["Ge", 0.125, 0.375, 0.2026], ["Ge", 0.375, 0.125, 0.2026], ["Ge", 0.125, 0.875, 0.2026], ["Ge", 0.375, 0.625, 0.2026], ["Ge", 0.625, 0.375, 0.2026], ["Ge", 0.875, 0.125, 0.2026], ["Ge", 0.625, 0.875, 0.2026], ["Ge", 0.875, 0.625, 0.2026], ["Ge", 0.0, 0.25, 0.1621], ["Ge", 0.25, 0.0, 0.1621], ["Ge", 0.0, 0.75, 0.1621], ["Ge", 0.25, 0.5, 0.1621], ["Ge", 0.5, 0.25, 0.1621], ["Ge", 0.75, 0.0, 0.1621], ["Ge", 0.5, 0.75, 0.1621], ["Ge", 0.75, 0.5, 0.1621], ["Ge", 0.125, 0.125, 0.1216], ["Ge", 0.375, 0.375, 0.1216], ["Ge", 0.125, 0.625, 0.1216], ["Ge", 0.375, 0.875, 0.1216], ["Ge", 0.625, 0.125, 0.1216], ["Ge", 0.875, 0.375, 0.1216], ["Ge", 0.625, 0.625, 0.1216], ["Ge", 0.875, 0.875, 0.1216], ["Ge", 0.0012, 0.003, 0.0824], ["Ge", 0.25, 0.2483, 0.0793], ["Ge", 0.0024, 0.5037, 0.0771], ["Ge", 0.2497, 0.7466, 0.0815], ["Ge", 0.5059, 0.9989, 0.0798], ["Ge", 0.7505, 0.2508, 0.0804], ["Ge", 0.5065, 0.4986, 0.0816], ["Ge", 0.7577, 0.7438, 0.079], ["Ge", 0.1375, 0.3788, 0.0359], ["Ge", 0.3777, 0.1219, 0.0403], ["Ge", 0.1282, 0.8806, 0.0439], ["Ge", 0.3803, 0.6199, 0.0431], ["Ge", 0.6328, 0.3811, 0.0394], ["Ge", 0.8821, 0.1297, 0.0417], ["Ge", 0.637, 0.8764, 0.0389], ["Ge", 0.8678, 0.6151, 0.033], ["Ge", 0.9917, 0.2634, 0.9994], ["Ge", 0.2759, 0.9708, 0.0017], ["Ge", 0.9915, 0.7773, 0.0028], ["Ge", 0.2998, 0.475, 0.9968], ["Ge", 0.4958, 0.2593, 0.0034], ["Ge", 0.7861, 0.9869, 0.9988], ["Ge", 0.4876, 0.7613, 0.0049], ["Ge", 0.7569, 0.446, 0.9824], ["O", 0.7663, 0.0449, 0.951], ["O", 0.3884, 0.7913, 0.7123], ["Hf", 0.2972, 0.7883, 0.7645], ["Nb", 0.1722, 0.6623, 0.9277], ["O", 0.9858, 0.8846, 0.6758], ["Nb", 0.6071, 0.6973, 0.9157], ["Nb", 0.6941, 0.2015, 0.931], ["O", 0.0373, 0.3303, 0.757], ["O", 0.5377, 0.8113, 0.8866], ["O", 0.7477, 0.7398, 0.59], ["O", 0.8605, 0.6345, 0.5293], ["Nb", 0.0073, 0.5434, 0.6248], ["O", 0.7115, 0.1469, 0.5879], ["Hf", 0.1341, 0.8919, 0.4892], ["O", 0.5391, 0.0258, 0.5971], ["O", 0.6382, 0.4744, 0.626], ["Nb", 0.2026, 0.579, 0.8236], ["Nb", 0.2439, 0.178, 0.5363], ["O", 0.6402, 0.3833, 0.8691], ["O", 0.7183, 0.6271, 0.8786], ["O", 0.9661, 0.0114, 0.9022], ["O", 0.3993, 0.1532, 0.5464], ["O", 0.9172, 0.7652, 0.8969], ["O", 0.335, 0.9525, 0.7734], ["O", 0.627, 0.2271, 0.65], ["O", 0.624, 0.1256, 0.4222], ["O", 0.4005, 0.3657, 0.9799], ["O", 0.2484, 0.8111, 0.5298], ["O", 0.9206, 0.2047, 0.5483], ["O", 0.7248, 0.9497, 0.8793], ["Nb", 0.6812, 0.3245, 0.6071], ["Nb", 0.4124, 0.077, 0.7981], ["Nb", 0.844, 0.7965, 0.5486], ["O", 0.3682, 0.5263, 0.8314], ["O", 0.5488, 0.7325, 0.6464], ["O", 0.2706, 0.5611, 0.9546], ["O", 0.8455, 0.4838, 0.7215], ["O", 0.0504, 0.5278, 0.8054], ["Nb", 0.9831, 0.2434, 0.5927], ["Nb", 0.5391, 0.9838, 0.8766], ["O", 0.7522, 0.647, 0.6722], ["O", 0.0249, 0.5755, 0.9323], ["O", 0.5557, 0.0025, 0.5171], ["O", 0.7216, 0.7977, 0.9371], ["O", 0.2404, 0.8078, 0.9085], ["O", 0.4644, 0.7377, 0.7884], ["O", 0.6462, 0.7875, 0.7252], ["Nb", 0.9508, 0.9619, 0.6302], ["O", 0.0572, 0.6304, 0.5783], ["O", 0.5526, 0.9823, 0.6758], ["O", 0.3784, 0.3253, 0.8809], ["O", 0.2382, 0.3248, 0.5122], ["O", 0.023, 0.1766, 0.9589], ["Nb", 0.8806, 0.6031, 0.9081], ["O", 0.7637, 0.3141, 0.4478], ["O", 0.1542, 0.2034, 0.5794], ["O", 0.4888, 0.7612, 0.5056], ["O", 0.1855, 0.051, 0.5078], ["Nb", 0.8963, 0.483, 0.5461], ["O", 0.4978, 0.5606, 0.9014], ["O", 0.6866, 0.1894, 0.5146], ["O", 0.8499, 0.3707, 0.8098], ["O", 0.5706, 0.4998, 0.8169], ["O", 0.2055, 0.7365, 0.812], ["O", 0.8902, 0.7382, 0.7342], ["O", 0.8499, 0.3009, 0.6199], ["O", 0.1464, 0.499, 0.4541], ["Nb", 0.8311, 0.2477, 0.4942], ["O", 0.5566, 0.0372, 0.8265], ["O", 0.0328, 0.4204, 0.6637], ["O", 0.4386, 0.0074, 0.9222], ["O", 0.7882, 0.9952, 0.6453], ["O", 0.7047, 0.8257, 0.4485], ["Nb", 0.9977, 0.4434, 0.7174], ["Nb", 0.0108, 0.3608, 0.8106], ["O", 0.4899, 0.9359, 0.4441], ["O", 0.8902, 0.9224, 0.5816], ["O", 0.8997, 0.889, 0.9788], ["Nb", 0.4903, 0.4447, 0.866], ["O", 0.2257, 0.0111, 0.9568], ["O", 0.0731, 0.5801, 0.724], ["O", 0.5306, 0.6819, 0.9644], ["O", 0.5971, 0.1454, 0.8943], ["O", 0.0214, 0.4115, 0.5812], ["O", 0.3034, 0.5877, 0.7654], ["Nb", 0.3968, 0.6721, 0.5448], ["O", 0.4659, 0.1671, 0.7626], ["O", 0.9087, 0.137, 0.4722], ["O", 0.7378, 0.8617, 0.5181], ["O", 0.1014, 0.7533, 0.9678], ["O", 0.5891, 0.1691, 0.9751], ["O", 0.0153, 0.9291, 0.4488], ["O", 0.8564, 0.553, 0.6114], ["Nb", 0.2841, 0.9706, 0.9057], ["O", 0.2985, 0.1723, 0.8235], ["O", 0.3321, 0.5462, 0.517], ["Nb", 0.4644, 0.582, 0.7805], ["O", 0.0437, 0.667, 0.6564], ["O", 0.8507, 0.2249, 0.9064], ["Nb", 0.5774, 0.1346, 0.5527], ["O", 0.4201, 0.4978, 0.4477], ["Nb", 0.8378, 0.9078, 0.9129], ["O", 0.1143, 0.6516, 0.3975], ["O", 0.3754, 0.8565, 0.9884], ["Nb", 0.6393, 0.0664, 0.6372], ["O", 0.1303, 0.3003, 0.906], ["Hf", 0.7381, 0.632, 0.7364], ["Nb", 0.0245, 0.7495, 0.7076], ["O", 0.103, 0.8855, 0.6063], ["Nb", 0.2841, 0.4395, 0.474], ["O", 0.1764, 0.5986, 0.876], ["Nb", 0.0093, 0.1773, 0.9045], ["O", 0.2911, 0.697, 0.5884], ["O", 0.7613, 0.4085, 0.558], ["O", 0.186, 0.3847, 0.8305], ["O", 0.1872, 0.0953, 0.8862], ["O", 0.5193, 0.6277, 0.5713], ["Nb", 0.5309, 0.8234, 0.6916], ["O", 0.9275, 0.3993, 0.5023], ["O", 0.7748, 0.5663, 0.9497], ["O", 0.1357, 0.1249, 0.4228], ["O", 0.7641, 0.6044, 0.7906], ["O", 0.1451, 0.811, 0.7347], ["O", 0.5697, 0.5626, 0.7397], ["O", 0.8995, 0.497, 0.8696], ["Hf", 0.7475, 0.4976, 0.8343], ["Nb", 0.2323, 0.2639, 0.8638], ["O", 0.2318, 0.8032, 0.4512], ["O", 0.03, 0.2305, 0.8455], ["O", 0.8934, 0.3707, 0.9808], ["Nb", 0.5839, 0.8758, 0.4854], ["O", 0.3753, 0.9629, 0.8576], ["O", 0.5562, 0.2961, 0.5731], ["O", 0.0042, 0.1139, 0.6297], ["O", 0.0217, 0.8176, 0.5295], ["O", 0.6788, 0.3588, 0.9466], ["Nb", 0.1488, 0.7712, 0.5724], ["O", 0.2966, 0.3044, 0.4407], ["O", 0.6123, 0.6234, 0.4225], ["Nb", 0.6773, 0.6386, 0.6276]]}, "structure_after_r2scan": {"lattice_angstrom": [[11.361, 0.0, 0.0], [0.0, 11.361, 0.0], [0.0, 0.0, 35.045]], "sites_fractional": [["Ge", 0.0251, 0.0161, 0.4086], ["Ge", 0.2343, 0.2188, 0.3992], ["Ge", 0.0495, 0.5111, 0.4077], ["Ge", 0.2274, 0.7518, 0.4026], ["Ge", 0.5274, 0.0056, 0.4011], ["Ge", 0.7167, 0.2296, 0.405], ["Ge", 0.5026, 0.5214, 0.4032], ["Ge", 0.7111, 0.7276, 0.4054], ["Ge", 0.1309, 0.369, 0.3621], ["Ge", 0.3789, 0.112, 0.3636], ["Ge", 0.1201, 0.886, 0.3619], ["Ge", 0.3708, 0.6359, 0.3647], ["Ge", 0.6136, 0.3732, 0.3658], ["Ge", 0.8734, 0.1235, 0.3703], ["Ge", 0.6309, 0.8695, 0.3598], ["Ge", 0.8733, 0.6178, 0.3731], ["Ge", 0.9942, 0.2464, 0.3252], ["Ge", 0.2509, 0.9982, 0.3221], ["Ge", 0.9943, 0.7463, 0.3266], ["Ge", 0.2535, 0.5028, 0.3238], ["Ge", 0.4959, 0.2474, 0.324], ["Ge", 0.7574, 0.0026, 0.3242], ["Ge", 0.4972, 0.7507, 0.3224], ["Ge", 0.7494, 0.4983, 0.327], ["Ge", 0.125, 0.125, 0.2837], ["Ge", 0.375, 0.375, 0.2837], ["Ge", 0.125, 0.625, 0.2837], ["Ge", 0.375, 0.875, 0.2837], ["Ge", 0.625, 0.125, 0.2837], ["Ge", 0.875, 0.375, 0.2837], ["Ge", 0.625, 0.625, 0.2837], ["Ge", 0.875, 0.875, 0.2837], ["Ge", 0.0, 0.0, 0.2431], ["Ge", 0.25, 0.25, 0.2431], ["Ge", 0.0, 0.5, 0.2431], ["Ge", 0.25, 0.75, 0.2431], ["Ge", 0.5, 0.0, 0.2431], ["Ge", 0.75, 0.25, 0.2431], ["Ge", 0.5, 0.5, 0.2431], ["Ge", 0.75, 0.75, 0.2431], ["Ge", 0.125, 0.375, 0.2026], ["Ge", 0.375, 0.125, 0.2026], ["Ge", 0.125, 0.875, 0.2026], ["Ge", 0.375, 0.625, 0.2026], ["Ge", 0.625, 0.375, 0.2026], ["Ge", 0.875, 0.125, 0.2026], ["Ge", 0.625, 0.875, 0.2026], ["Ge", 0.875, 0.625, 0.2026], ["Ge", 0.0, 0.25, 0.1621], ["Ge", 0.25, 0.0, 0.1621], ["Ge", 0.0, 0.75, 0.1621], ["Ge", 0.25, 0.5, 0.1621], ["Ge", 0.5, 0.25, 0.1621], ["Ge", 0.75, 0.0, 0.1621], ["Ge", 0.5, 0.75, 0.1621], ["Ge", 0.75, 0.5, 0.1621], ["Ge", 0.125, 0.125, 0.1216], ["Ge", 0.375, 0.375, 0.1216], ["Ge", 0.125, 0.625, 0.1216], ["Ge", 0.375, 0.875, 0.1216], ["Ge", 0.625, 0.125, 0.1216], ["Ge", 0.875, 0.375, 0.1216], ["Ge", 0.625, 0.625, 0.1216], ["Ge", 0.875, 0.875, 0.1216], ["Ge", 0.0002, 0.0029, 0.0827], ["Ge", 0.2481, 0.2492, 0.0805], ["Ge", 1.0, 0.5044, 0.0776], ["Ge", 0.2469, 0.748, 0.0816], ["Ge", 0.5038, 0.9994, 0.0805], ["Ge", 0.7471, 0.2523, 0.0813], ["Ge", 0.5037, 0.5005, 0.0821], ["Ge", 0.754, 0.7447, 0.0789], ["Ge", 0.1328, 0.3776, 0.037], ["Ge", 0.3726, 0.1214, 0.0415], ["Ge", 0.1232, 0.8792, 0.0431], ["Ge", 0.3759, 0.6207, 0.0429], ["Ge", 0.6281, 0.3817, 0.0402], ["Ge", 0.8754, 0.1277, 0.0427], ["Ge", 0.63, 0.8746, 0.0387], ["Ge", 0.863, 0.6139, 0.0332], ["Ge", 0.9847, 0.2631, 0.0023], ["Ge", 0.2715, 0.9722, 0.0029], ["Ge", 0.9821, 0.7759, 0.0035], ["Ge", 0.2921, 0.4753, 0.9981], ["Ge", 0.4878, 0.262, 0.006], ["Ge", 0.7772, 0.9859, 0.0006], ["Ge", 0.4807, 0.7611, 0.0043], ["Ge", 0.7574, 0.4522, 0.9854], ["O", 0.7508, 0.0425, 0.9533], ["O", 0.3733, 0.7877, 0.7101], ["Hf", 0.2797, 0.7868, 0.762], ["Nb", 0.1628, 0.6608, 0.9275], ["O", 0.9746, 0.8525, 0.6702], ["Nb", 0.5902, 0.7024, 0.9137], ["Nb", 0.6811, 0.2033, 0.9342], ["O", 0.0127, 0.3273, 0.7654], ["O", 0.5256, 0.8205, 0.885], ["O", 0.7414, 0.6884, 0.5858], ["O", 0.8487, 0.6022, 0.5174], ["Nb", 0.9896, 0.4979, 0.6266], ["O", 0.7125, 0.123, 0.5831], ["Hf", 0.1343, 0.8701, 0.4877], ["O", 0.5361, 0.0062, 0.5916], ["O", 0.6169, 0.4447, 0.6199], ["Nb", 0.1839, 0.5835, 0.8219], ["Nb", 0.2461, 0.1592, 0.533], ["O", 0.6194, 0.392, 0.87], ["O", 0.7038, 0.6277, 0.8783], ["O", 0.9529, 0.0093, 0.9051], ["O", 0.4038, 0.1368, 0.5406], ["O", 0.8991, 0.7635, 0.8978], ["O", 0.3122, 0.9513, 0.7729], ["O", 0.6284, 0.207, 0.6446], ["O", 0.6188, 0.1167, 0.4215], ["O", 0.3916, 0.3654, 0.9815], ["O", 0.2416, 0.7797, 0.5305], ["O", 0.9288, 0.1757, 0.5431], ["O", 0.7124, 0.9571, 0.8808], ["Nb", 0.6853, 0.3025, 0.601], ["Nb", 0.3812, 0.0772, 0.8], ["Nb", 0.8337, 0.752, 0.5448], ["O", 0.3477, 0.5229, 0.8289], ["O", 0.5281, 0.7154, 0.6431], ["O", 0.2577, 0.5586, 0.9555], ["O", 0.823, 0.4655, 0.7233], ["O", 0.0301, 0.5358, 0.8064], ["Nb", 0.9867, 0.2136, 0.5883], ["Nb", 0.5258, 0.9951, 0.8773], ["O", 0.7137, 0.6157, 0.6699], ["O", 0.0156, 0.5703, 0.9282], ["O", 0.5573, 0.978, 0.5127], ["O", 0.7027, 0.8004, 0.9371], ["O", 0.2284, 0.8105, 0.9101], ["O", 0.4458, 0.733, 0.786], ["O", 0.6304, 0.7746, 0.7204], ["Nb", 0.9435, 0.9292, 0.6251], ["O", 0.0039, 0.6047, 0.5732], ["O", 0.5448, 0.9669, 0.6702], ["O", 0.3609, 0.3247, 0.8797], ["O", 0.2328, 0.3012, 0.5076], ["O", 0.0146, 0.1739, 0.962], ["Nb", 0.8704, 0.5996, 0.9061], ["O", 0.7612, 0.303, 0.4475], ["O", 0.1607, 0.1855, 0.5771], ["O", 0.4752, 0.7374, 0.5031], ["O", 0.1867, 0.027, 0.5077], ["Nb", 0.9073, 0.4658, 0.5406], ["O", 0.4748, 0.5714, 0.8981], ["O", 0.6954, 0.1618, 0.5108], ["O", 0.8179, 0.3707, 0.8089], ["O", 0.5483, 0.4944, 0.815], ["O", 0.1889, 0.741, 0.8103], ["O", 0.874, 0.7129, 0.7267], ["O", 0.8532, 0.2677, 0.6153], ["O", 0.1434, 0.475, 0.4507], ["Nb", 0.8361, 0.2269, 0.4902], ["O", 0.5329, 0.0466, 0.8269], ["O", 0.0107, 0.3863, 0.668], ["O", 0.4251, 0.0107, 0.9223], ["O", 0.7827, 0.9715, 0.6403], ["O", 0.7047, 0.8157, 0.447], ["Nb", 0.974, 0.4179, 0.7212], ["Nb", 0.9778, 0.3723, 0.8178], ["O", 0.4846, 0.9172, 0.441], ["O", 0.8814, 0.8774, 0.5784], ["O", 0.8865, 0.8852, 0.9797], ["Nb", 0.4687, 0.4484, 0.865], ["O", 0.2182, 0.0145, 0.9584], ["O", 0.053, 0.5541, 0.7241], ["O", 0.5176, 0.6818, 0.9628], ["O", 0.5853, 0.1521, 0.8956], ["O", 0.0219, 0.3878, 0.5808], ["O", 0.2803, 0.5862, 0.7642], ["Nb", 0.3787, 0.6484, 0.5425], ["O", 0.4316, 0.1727, 0.7658], ["O", 0.907, 0.12, 0.4643], ["O", 0.7223, 0.8206, 0.5179], ["O", 0.0848, 0.7464, 0.9666], ["O", 0.5757, 0.168, 0.9771], ["O", 0.0221, 0.9202, 0.4481], ["O", 0.8385, 0.5119, 0.6204], ["Nb", 0.2674, 0.9733, 0.9068], ["O", 0.2615, 0.1709, 0.8236], ["O", 0.3332, 0.518, 0.5142], ["Nb", 0.4425, 0.5767, 0.7784], ["O", 0.0409, 0.6303, 0.6533], ["O", 0.8376, 0.2226, 0.9114], ["Nb", 0.5791, 0.1097, 0.5473], ["O", 0.4133, 0.4908, 0.4437], ["Nb", 0.8222, 0.9085, 0.9144], ["O", 0.1032, 0.6553, 0.4039], ["O", 0.3691, 0.858, 0.9886], ["Nb", 0.6369, 0.047, 0.6322], ["O", 0.1173, 0.2999, 0.9091], ["Hf", 0.7161, 0.6163, 0.7336], ["Nb", 0.0134, 0.7185, 0.7029], ["O", 0.0952, 0.8453, 0.6032], ["Nb", 0.2843, 0.4196, 0.4696], ["O", 0.1688, 0.6067, 0.8751], ["Nb", 0.9968, 0.1753, 0.9083], ["O", 0.2542, 0.636, 0.5828], ["O", 0.7754, 0.388, 0.5556], ["O", 0.1604, 0.3904, 0.8341], ["O", 0.1662, 0.0966, 0.8885], ["O", 0.4993, 0.617, 0.5728], ["Nb", 0.5149, 0.8104, 0.6871], ["O", 0.9426, 0.3734, 0.4997], ["O", 0.7734, 0.5643, 0.9486], ["O", 0.1324, 0.1239, 0.4219], ["O", 0.7379, 0.6062, 0.7887], ["O", 0.1279, 0.7886, 0.731], ["O", 0.546, 0.5521, 0.7376], ["O", 0.8866, 0.4927, 0.8654], ["Hf", 0.7234, 0.5012, 0.8331], ["Nb", 0.2115, 0.2674, 0.865], ["O", 0.2419, 0.7943, 0.4507], ["O", 0.0005, 0.2401, 0.8509], ["O", 0.891, 0.3716, 0.9828], ["Nb", 0.5739, 0.8481, 0.4815], ["O", 0.3562, 0.9738, 0.8588], ["O", 0.5653, 0.2758, 0.5659], ["O", 0.0047, 0.0787, 0.6225], ["O", 0.0158, 0.7842, 0.5241], ["O", 0.6743, 0.3592, 0.9506], ["Nb", 0.1241, 0.7296, 0.5686], ["O", 0.3088, 0.2857, 0.438], ["O", 0.6088, 0.6196, 0.4221], ["Nb", 0.649, 0.6082, 0.6237]]}, "definitions": "The barrier for holes is the channel's valence edge less the insulator's, and that for electrons is the insulator's conduction edge less the channel's. By our own rule, the glass's valence edge passes over one filled level for every 20 anions, which in oxides usually puts it 0.2 to 0.7 eV under the highest, and with nitrogen can put it further. Its conduction edge passes over up to as many empty levels that are spread over fewer than ten atoms.", "run_times": ["r²SCAN and HSE06 on the channel's crystal in our DFT code (8 atoms): 44 s on 16 vCPUs (Intel Xeon).", "melt, quench and vibrations of the glass with PET-MAD, 6 runs (100 atoms): 1,700 to 2,120 s each on 4 vCPUs (AMD EPYC).", "r²SCAN relaxation of the glass in our DFT code, 6 runs (100 atoms): 446 to 1,122 s each on 16 vCPUs (AMD EPYC, Intel Xeon).", "levels of the glass in our DFT code, once with HSE06 and twice with dielectric-dependent PBE0, 6 runs (100 atoms): 338 to 763 s each on 16 vCPUs (AMD EPYC, Intel Xeon).", "melt and quench of the insulator on the channel with PET-MAD, 10 runs (228 atoms): 1,002 to 1,416 s each on 16 vCPUs (AMD EPYC).", "r²SCAN relaxation of the stack in our DFT code, 10 runs (228 atoms): 453 to 1,365 s each on 16 vCPUs (AMD EPYC, Intel Xeon)."]}